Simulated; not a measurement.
{"formula": "Mg4ZnGa2", "space_group": "R-3m", "property": "orbital make-up of the electronic states", "method": {"name": "r²SCAN, with Löwdin's projections of the states", "program": "our DFT code", "known_error": "In our tests on 61 crystals, our DFT code and VASP agreed within 0.05 eV on a centre and 1 point on a share nine times in ten, but another choice of orbitals often changes a share by 10 to 60% of itself, and typically moves a centre by 0.1 eV, or by 0.3 for an early metal's d and 0.7 for a metal's p."}, "notes": ["Our DFT code projects the states on free atoms' orbitals, made orthogonal by Löwdin's method, and our own script averages over energy, so counts and shares are approximate.", "A shell's centre is the mean energy of the middle 80% of its filled states, over all its element's atoms, and its marks are the means around their 10% and 90% points. Its count includes its share of the bonds, so a formally empty shell has one too.", "In our tests against measurement (in arXiv:1505.05245 and arXiv:2007.11150), r²SCAN put the d states of Zn and Cd 1.6 to 3.2 eV too high.", "Energies are from the Fermi level, and states are counted down to −17 eV. A shell may have gaps between its marks, so its centre is a mean and needn't be a level. Weight in a distant band can pull a mark far out, and the centre too.", "Densities of states are of both spins, and are converged to about 5%, except beside narrow peaks and in dips. Those at the Fermi level are averaged over about 0.1 eV, so beside a steep edge they take in its tail.", "The rest of the states lies in shells that aren't named, such as most elements' outer s, or in no orbital, as between the atoms. Most metals' empty p shells aren't projected on, so their neighbours' counts and shares take in part of that weight."], "values": {"filled_shells": {"Zn 3d": {"electrons_per_atom": 10.0, "centre_eV": -7.71, "lower_mark_eV": -7.8, "upper_mark_eV": -7.5}, "Ga 4s": {"electrons_per_atom": 1.7, "centre_eV": -6.45, "lower_mark_eV": -8.3, "upper_mark_eV": -2.6}, "Ga 4p": {"electrons_per_atom": 3.8, "centre_eV": -2.35, "lower_mark_eV": -5.1, "upper_mark_eV": -0.5}}, "states_at_the_fermi_level_per_eV_per_atom": 0.36, "mean_states_per_eV_per_atom_in_ranges_from_the_fermi_level": {"−1.5 to 0 eV": 0.36, "−0.3 to 0 eV": 0.39, "0 to 0.3 eV": 0.32, "0 to 1.5 eV": 0.26}, "shares_at_the_fermi_level_percent": {"Ga 4p": 61, "Ga 4s": 3, "the rest": 35}, "states_at_the_fermi_level_per_eV_per_atom_of_its_element": {"Zn 3d": 0.011, "Ga 4s": 0.04, "Ga 4p": 0.77}}, "structure": {"cell": {"a": 4.609, "c": 22.584}, "sites": [["Mg", "6c", 0, 0, 0.1271], ["Mg", "6c", 0, 0, 0.3776], ["Zn", "3a", 0, 0, 0], ["Ga", "6c", 0, 0, 0.2501]], "relaxed_in": "r²SCAN", "starting_structure": "a calculated one from the Alexandria database"}, "ground_state": {"method": "r²SCAN", "program": "our DFT code", "energy_above_hull_meV_per_atom": 68, "magnetic_order": "none"}, "notes_on_the_results": {"notes": ["Within 1.5 eV of the Fermi level the density of states, per eV and atom and averaged over about 0.1 eV, is highest (0.40) at −0.25 eV. Within 1.5 eV of the Fermi level it is lowest (0.17) at +0.75 eV."]}, "run_times": {"this_property": ["Our DFT code, r²SCAN single point with density of states (7 atoms, 9×9×9 k-mesh, 17×17×17 k-mesh for the density of states): 22 s on 16 vCPUs (AMD EPYC)."]}}